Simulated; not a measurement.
{"formula": "V2Co3Ir3", "space_group": "Pmmm", "property": "Bader charges", "method": {"name": "r²SCAN, with Bader's analysis of the density", "program": "our DFT code", "known_error": "In our tests on over 100 crystals, our DFT code's and VASP's mean charges of an element differed by 0.01 e in the median, and by about 0.3 e at most, in perchlorates, where our DFT code's match a calculation with all the electrons."}, "notes": ["Sites are numbered by element in the order of the structure's list, and are given only where an element's atoms differ by 0.05 e or more.", "A Bader charge is not an oxidation state: in a salt it's usually smaller, and in an alloy it also counts how the atoms share the space.", "Our own script averages the atoms' charges, and gives any maximum of the density on a bond between two like atoms of a non-metal or metalloid to those atoms.", "Electrons between the atoms, as in an electride, count as an atom's unless the density has a maximum there.", "The values leave out spin–orbit coupling.", "The remaining notes are on the crystal's structure and ground state.", "r²SCAN puts the magnetic metals Cr, Fe and Co too low in energy beside many of their compounds, so one that has been made can seem unstable, most of all where that element is among its competing phases.", "r²SCAN can give a metal moments that are too large, or that the real one lacks, and can choose the wrong order."], "caution": "The crystal's structure or ground state is in some doubt; see the notes after the results.", "values": {"mean_charges_e": {"V": 1.28, "Co": 0.03, "Ir": -0.89}, "charges_of_unlike_sites_e": {"Co1": -0.02, "Co2": 0.06, "Ir1": -1.15, "Ir2": -0.74, "Ir3": -0.78}, "mean_basin_volumes_Å3": {"V": 8.7, "Co": 10.8, "Ir": 16.8}}, "structure": {"cell": {"a": 3.72, "b": 3.723, "c": 7.226}, "sites": [["V", "2q", 0, 0, 0.2476], ["Co", "1e", 0, 0.5, 0], ["Co", "2t", 0.5, 0.5, 0.2482], ["Ir", "1b", 0.5, 0, 0], ["Ir", "1d", 0.5, 0, 0.5], ["Ir", "1g", 0, 0.5, 0.5]], "relaxed_in": "r²SCAN", "starting_structure": "a calculated one from the Alexandria database"}, "ground_state": {"method": "r²SCAN", "program": "our DFT code", "energy_above_hull_meV_per_atom": 81, "magnetic_order": "antiferromagnetic", "kind_of_order_is_decided_in_this_method": false}, "notes_on_the_results": {"notes": ["The remaining notes are on the crystal's structure and ground state.", "The magnetic order is undecided, since the lowest states are too close to rank with confidence."]}, "run_times": {"this_property": ["Our DFT code, r²SCAN single point with Bader charges (16 atoms, 448 k-points, spin-polarised): 67 s on 16 vCPUs (AMD EPYC)."]}}